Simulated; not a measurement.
{"subject": "Segregation of Mg to the coincidence interface of Cu(111) with W(110)", "series": ["Guests at the coincidence interface of Cu(111) with W(110), in which the guest changes", "Mg at the interfaces of Cu (fcc), in which the other material or the faces that meet changes"], "method": "Plane-wave PAW r²SCAN, at a cutoff of 450 eV, with no spin–orbit coupling, zero-point energy or entropy. The periodic cell has 184 sites and one guest for every 1.11 nm² of the interface, 8.8 Å from its images. Its size is fixed, and its second interface, whose atoms are held, is 12.6 Å away across the Cu. The learned potential PET-MAD proposed forms at the interface from 25 starts. r²SCAN relaxed 6 of those forms, mostly the likeliest to be lowest. The perfect crystal, in a cell of 108 sites, was searched likewise. The starts had the guest both on sites and in holes, and an atom that it replaces goes to the perfect crystal. A guest beside a vacancy wasn't tried, and a large one may lie lower there. Nor was it tried on the sites of the W or inside that, where it may lie lower. Relaxations ran to 0.015 eV/Å, looser than the program's default, on 3 k-points with a Gaussian smearing of 0.25 eV. Each energy is a single point on 24 k-points, at a smearing of 0.15 eV, with a search for lower electronic states, extrapolated to no smearing. In those the program solves a few k-points and interpolates to the rest, which isn't its default, and the search's trials take a coarser mesh. The other cells' meshes are about as dense. The other methods are such single points on r²SCAN's lowest structures, scaled to their own volume of Cu: PBEsol (360 eV, lengths × 0.9964) and RPBE (360 eV, lengths × 1.0269). Neighbours are an element's atoms up to 1.25 times as far as its nearest. A segregation energy is a form's energy less that of the guest's lowest form in the perfect crystal, so a negative one means that the interface binds it. Whether the guest would dissolve or precipitate isn't tested.", "known_errors": "In our tests on 6 cases at interfaces, twice the area moved the lowest segregation energy by 0.04 eV on average (8% of the mean size, and at most 0.11 eV), and the change in the work of separation by 0.07 eV on average (8% of the mean size, and at most 0.18 eV). Harder searches on other potentials found a form over 0.05 eV lower, in the bulk or at the interface, in none of 20 random cases, and on the faces in 4 of 20. None of those tests had a compound wire or SiO2. ", "lab_check": "Too few measurements could be compared to pass or fail our segregation energies at interfaces. Against the only one, a loosely measured enthalpy at Al's interface with Al₂O₃, r²SCAN bound the guest too weakly, by 57% of the measured size.", "clean_interface": {"method": "r²SCAN", "surface_cells_of_wire_and_partner": [10, 8], "angle_between_their_shortest_lattice_vectors_deg": 5.3, "wire_strain_percent": 0, "partner_principal_strains_percent": [-0.3, -2.3], "wire_thickness_A": 12.6, "partner_thickness_A": 9.0, "wire_atoms_in_a_full_layer": 20, "wire_atoms_added_at_the_interface": 0, "wires_outer_layers": [{"atoms": 20, "spacing_from_the_partners_first_layer_A": 2.25}], "pairs_across_the_interface": {"Cu-W": {"shortest_A": 2.62, "within_3.53_A": {"pairs_per_nm2": 57.8, "mean_A": 2.87}}}, "work_of_separation_J_m2": 3.78, "work_of_parting_one_layer_within_the_wire_J_m2": 3.18, "found_by": "learned potentials' searches over translations and the number of the wire's atoms, with the lowest forms relaxed in r²SCAN. The orientation and termination were chosen, and the interface was kept sharp."}, "in_the_perfect_crystal": [{"form": "in place of Cu", "r²SCAN": {"site_without_the_guest": {"neighbours": "12 Cu at a mean 2.53 Å", "Voronoi_volume_A3": 11.4}, "guest_to_neighbours_A": {"Cu": [2.58, 2.58, 2.58, 2.58, 2.58, 2.58, 2.58, 2.58, 2.58, 2.58, 2.58, 2.58]}, "guest_Voronoi_volume_A3": 12.2, "largest_move_of_the_host_A": 0.05, "guest_Bader_charge_e": 1.59}}], "at_the_interface": [{"form": "in place of Cu, 3.1 Å from the plane", "such_places_per_nm2": 3.61, "r²SCAN": {"site_without_the_guest": {"neighbours": "12 Cu at a mean 2.54 Å", "Voronoi_volume_A3": 11.6}, "guest_to_neighbours_A": {"Cu": [2.55, 2.56, 2.57, 2.59, 2.59, 2.6, 2.6, 2.6, 2.6, 2.61, 2.64, 2.71]}, "guest_Voronoi_volume_A3": 12.4, "largest_move_of_the_host_A": 0.13, "guest_Bader_charge_e": 1.59, "segregation_energy_eV": -0.1}}, {"form": "in place of Cu, 3.2 Å from the plane", "such_places_per_nm2": 3.61, "r²SCAN": {"site_without_the_guest": {"neighbours": "12 Cu at a mean 2.54 Å", "Voronoi_volume_A3": 11.5}, "guest_to_neighbours_A": {"Cu": [2.55, 2.55, 2.56, 2.57, 2.58, 2.59, 2.59, 2.6, 2.61, 2.62, 2.63, 2.68]}, "guest_Voronoi_volume_A3": 12.3, "largest_move_of_the_host_A": 0.17, "guest_Bader_charge_e": 1.59, "segregation_energy_eV": -0.05}}, {"form": "in place of Cu, 3.2 Å from the plane", "such_places_per_nm2": 3.61, "r²SCAN": {"site_without_the_guest": {"neighbours": "12 Cu at a mean 2.53 Å", "Voronoi_volume_A3": 11.4}, "guest_to_neighbours_A": {"Cu": [2.55, 2.55, 2.55, 2.56, 2.57, 2.57, 2.58, 2.59, 2.61, 2.62, 2.63, 2.66]}, "guest_Voronoi_volume_A3": 12.2, "largest_move_of_the_host_A": 0.13, "guest_Bader_charge_e": 1.58, "segregation_energy_eV": -0.01}}, {"form": "in place of Cu, 3.2 Å from the plane (the tightest site)", "such_places_per_nm2": 3.61, "r²SCAN": {"site_without_the_guest": {"neighbours": "12 Cu at a mean 2.53 Å", "Voronoi_volume_A3": 11.4}, "guest_to_neighbours_A": {"Cu": [2.54, 2.55, 2.56, 2.57, 2.58, 2.58, 2.58, 2.6, 2.6, 2.6, 2.62, 2.63]}, "guest_Voronoi_volume_A3": 12.2, "largest_move_of_the_host_A": 0.11, "guest_Bader_charge_e": 1.58, "segregation_energy_eV": 0.01}}, {"form": "in place of Cu, 3.2 Å from the plane", "such_places_per_nm2": 3.61, "r²SCAN": {"site_without_the_guest": {"neighbours": "12 Cu at a mean 2.53 Å", "Voronoi_volume_A3": 11.4}, "guest_to_neighbours_A": {"Cu": [2.54, 2.55, 2.55, 2.55, 2.57, 2.58, 2.59, 2.59, 2.6, 2.6, 2.62, 2.67]}, "guest_Voronoi_volume_A3": 12.2, "largest_move_of_the_host_A": 0.1, "guest_Bader_charge_e": 1.58, "segregation_energy_eV": 0.02}}, {"form": "in place of Cu, 1.1 Å from the plane (the roomiest site)", "such_places_per_nm2": 3.61, "r²SCAN": {"site_without_the_guest": {"neighbours": "9 Cu at a mean 2.55 Å and 3 W at a mean 2.78 Å", "Voronoi_volume_A3": 12.4}, "guest_to_neighbours_A": {"Cu": [2.51, 2.51, 2.57, 2.59, 2.61, 2.61, 2.63, 2.63, 2.66], "W": [2.78, 2.88, 3.0]}, "guest_Voronoi_volume_A3": 13.3, "largest_move_of_the_host_A": 0.13, "guest_Bader_charge_e": 1.58, "segregation_energy_eV": 0.09}}], "lowest_form": {"segregation_energy_eV": {"r²SCAN": -0.1, "PBEsol": -0.1, "RPBE": -0.16}, "agreement": "The methods agree on the sign. In r²SCAN, PBEsol and RPBE the interface binds the guest. They span 0.06 eV, or 38% of the largest."}, "cohesion": {"method": "The cell is parted between its two materials by 13 Å of vacuum, with a dipole correction, and relaxed. The change in the work of separation is the guest's energy on the faces less that in its lowest form at the interface (Rice and Wang's measure), so a positive one strengthens it and a negative one embrittles it. This is ideal brittle parting, with no plasticity, and it matters only as far as the guest gathers there. r²SCAN relaxed 3 of the potential's forms on the faces. The two materials stay joined at the cell's second interface.", "lab_check": "This sort missed its lab check, of the sign of a guest's effect on adhesion. With the guest in the lowest form that counted on either face, r²SCAN (in some cases r²SCAN+rVV10) had the right sign in 12 of 13 cases where it lowers a measured adhesion, and in 6 of 11 where it raises one (3 of 11 before we found values on oxides' faces unsound, and stopped counting them). With the guest kept on the wire's face those were 9 of 13 and 9 of 11. Most of the measurements are loose, and a bare face can be far more reactive than a real one.", "doubts": ["Some of these results are doubtful; see the notes after them."], "with_the_guest_on_the_face_of_the_wire": {"form": "in place of Cu, 0.5 Å beyond the outermost plane of the face of Cu", "r²SCAN": {"site_without_the_guest": {"neighbours": "9 Cu at a mean 2.52 Å"}, "guest_off_that_site_A": 0.53, "guest_to_neighbours_A": {"Cu": [2.64, 2.64, 2.64, 2.64, 2.65, 2.65, 2.91, 2.92, 2.92]}, "largest_move_of_the_host_A": 0.06, "guest_Bader_charge_e": 1.48, "change_in_work_function_eV": -0.13, "segregation_energy_eV": -0.61}, "change_in_work_of_separation_eV_per_guest": {"r²SCAN": -0.51, "PBEsol": -0.55, "RPBE": -0.21}, "at_this_coverage": {"r²SCAN": {"J_m2": -0.07, "percent_of_the_clean_work": -2.0}}, "agreement": "The methods agree on the sign. In r²SCAN, PBEsol and RPBE it lowers the work of separation of the interface. They span 0.34 eV, or 62% of the largest."}, "with_the_guest_on_the_face_of_the_other_material": {"form": "added, 2.3 Å beyond the outermost plane of the face of W", "r²SCAN": {"guest_to_neighbours_A": {"W": [2.78, 2.78, 3.1, 3.1]}, "largest_move_of_the_host_A": 0.05, "guest_Bader_charge_e": 1.17, "change_in_work_function_eV": -0.78, "segregation_energy_eV": -0.55}, "change_in_work_of_separation_eV_per_guest": {"r²SCAN": -0.45, "PBEsol": -0.47}, "at_this_coverage": {"r²SCAN": {"J_m2": -0.07, "percent_of_the_clean_work": -1.7}}}, "notes_on_the_results": {"doubts": ["The clean Cu parts more easily within itself, so this isn't where the joint would break, and its own atoms may also gain by staying on the other face."]}}, "structure": {"about": "The lowest form at the interface, relaxed in r²SCAN, in Å, from the guest outwards. The interface is normal to z.", "cell": [[0.0, 8.758, 0.0], [-12.641, 0.0, 0.0], [0.0, 0.73, 21.605]], "atoms": "Mg 0.00 0.00 0.00; Cu 1.35 -0.61 2.07; Cu -1.32 -0.53 2.12; Cu 1.30 2.22 -0.07; Cu -1.30 2.24 -0.04; Cu -1.30 -2.24 -0.04; Cu 1.28 0.66 -2.16; Cu -1.30 0.67 -2.14; Cu -2.60 -0.05 -0.07; Cu 2.60 -0.09 -0.10; Cu 1.30 -2.26 -0.06; Cu -0.01 -1.55 -2.13; Cu 0.02 1.72 2.09; Cu 0.02 -2.67 2.07; Cu 2.54 1.43 1.93; Cu -0.02 2.84 -2.10; Cu -2.55 1.54 1.99; Cu -2.54 -1.54 -2.12; Cu 2.52 -1.55 -2.15; W 0.12 0.23 4.27; Cu -2.56 -2.83 2.00; Cu 3.83 2.05 -0.14; Cu -3.82 -0.82 1.95; Cu 2.56 -2.95 1.96; Cu 2.53 2.83 -2.17; Cu -3.84 2.09 -0.11; Cu 0.00 -4.38 -0.03; Cu -2.56 2.85 -2.13; Cu 3.82 -0.94 1.95; Cu -0.03 1.40 -4.18; Cu 3.80 0.61 -2.20; Cu -3.82 0.63 -2.17; Cu 1.23 -0.80 -4.19; Cu -1.29 -0.79 -4.18; Cu -1.28 -3.73 -2.11; Cu -3.84 -2.29 -0.11; Cu 1.25 -3.74 -2.12; Cu 3.83 -2.33 -0.13; Cu 1.30 3.80 2.01; Cu -1.28 3.87 2.06; W -1.46 -1.97 4.28; W 1.70 -1.95 4.27; Cu 2.58 4.30 -0.10; Cu -2.58 4.34 -0.07; Cu 5.08 -0.18 -0.13; Cu 2.50 1.37 -4.23; Cu -5.10 -0.16 -0.13; Cu -2.56 1.39 -4.21; W -1.46 2.42 4.27; Cu -0.03 -2.99 -4.19; W 1.70 2.43 4.24; W -3.04 0.25 4.25; W 3.28 0.28 4.22; Cu 3.80 3.44 1.95; Cu -5.05 1.21 1.96; Cu 5.05 1.14 1.99; Cu -3.80 3.56 1.94; Cu 1.23 3.57 -4.19; Cu -1.29 3.59 -4.18; Cu 5.05 -1.59 -2.21; Cu -2.54 -2.99 -4.19; Cu 3.76 -0.85 -4.25; Cu -3.81 -0.82 -4.22; Cu 2.49 -3.01 -4.21; Cu -5.08 -1.58 -2.19; Cu -3.82 -3.75 -2.16; Cu 3.79 -3.76 -2.19; W 0.12 -4.15 4.27; Cu 5.05 2.79 -2.21; Cu -5.08 2.80 -2.20; Cu -0.05 -0.01 -6.26; Cu -5.05 -3.17 1.96; Cu 5.06 -3.25 2.00; W -4.62 -1.91 4.23; Cu 5.07 4.20 -0.13; Cu -5.09 4.22 -0.13; Cu 6.31 2.01 -0.13; W -3.04 -4.13 4.24; W -1.47 0.25 6.50; Cu 3.77 3.54 -4.26; Cu -6.31 -1.07 2.00; Cu 6.30 0.60 -2.21; Cu -3.81 3.56 -4.22; W 1.70 0.26 6.49; W 4.86 -1.89 4.23; Cu 1.20 2.15 -6.25; W -4.62 2.47 4.23; Cu 5.03 1.33 -4.28; Cu 2.46 -0.10 -6.27; Cu 6.31 -2.37 -0.12; Cu 1.20 -2.23 -6.25; W 3.28 -4.10 4.23; Cu -2.54 -0.04 -6.25; Cu -1.29 2.18 -6.26; Cu -1.29 -2.20 -6.26; Cu -5.08 1.35 -4.26; W 0.12 -1.95 6.51; W 4.86 2.49 4.23; W 0.12 2.43 6.50; Cu 5.03 -3.05 -4.28; Cu -5.08 -3.03 -4.26; Cu -6.31 3.31 2.01; W -3.05 -1.93 6.49; W -6.20 0.30 4.23; W 3.28 -1.92 6.48; W -3.05 2.45 6.49; Cu 3.74 2.03 -6.31; Cu -3.80 2.10 -6.28; Cu -0.05 -4.39 -6.26; Cu 6.29 -0.86 -4.28; W 3.28 2.46 6.48; Cu 6.30 -3.78 -2.21; Cu -3.80 -2.29 -6.27; Cu 3.74 -2.35 -6.31; W -1.47 -4.14 6.50; W 1.70 -4.13 6.49; W -4.62 0.27 6.48; Cu -2.53 -4.42 -6.25; Cu 2.46 -4.48 -6.27; Cu 5.02 -0.19 -6.34; W 4.86 0.28 6.47; Cu -5.08 -0.16 -6.31; Cu 6.29 3.52 -4.28; Cu 1.22 0.77 -8.33; Cu -0.04 -1.32 -8.37; Cu -1.31 0.87 -8.37; W -6.20 -4.07 4.24; W 0.12 0.25 8.76; Cu 2.47 -1.59 -8.32; Cu -2.57 -1.42 -8.33; Cu -0.04 3.06 -8.37; W -4.62 -4.11 6.48; W 4.86 -4.10 6.47; W -1.47 -1.94 8.76; Cu 2.47 2.79 -8.32; W 1.70 -1.93 8.76; Cu 6.29 2.00 -6.34; Cu 1.22 -3.61 -8.33; W -6.20 -1.90 6.47; Cu -3.82 0.60 -8.32; Cu -1.31 -3.51 -8.37; Cu 3.72 0.43 -8.38; Cu -2.57 2.96 -8.33; W -1.47 2.43 8.76; Cu 6.29 -2.38 -6.34; W 1.70 2.45 8.76; W -3.05 0.26 8.75; Cu -5.08 -4.53 -6.31; Cu 5.02 -4.57 -6.34; W -6.20 2.47 6.47; W 3.28 0.27 8.74; Cu -3.82 -3.78 -8.32; W 0.12 4.62 8.76; Cu -5.07 -1.76 -8.38; Cu 3.72 -3.95 -8.38; Cu 5.00 -1.87 -8.44; W -4.62 -1.92 8.74; Cu 5.00 2.51 -8.44; Cu -5.07 2.62 -8.38; W 4.86 -1.90 8.73; W -4.62 2.46 8.74; W 4.86 2.48 8.73; W -3.05 4.64 8.76; W 3.28 4.65 8.74; Cu 6.29 0.32 -8.44; W -6.20 0.29 8.73; W -1.47 -0.50 -10.61; W 0.11 1.69 -10.61; W 1.70 -0.48 -10.60; W 0.11 -2.69 -10.61; W -3.05 1.71 -10.60; W 3.28 1.74 -10.62; Cu 6.29 -4.06 -8.44; W -3.05 -2.67 -10.60; W -1.47 3.88 -10.61; W 1.70 3.90 -10.60; W 3.28 -2.64 -10.62; W -4.63 -0.45 -10.62; W -6.20 4.66 8.73; W 4.86 -0.43 -10.64; W -4.63 3.93 -10.62; W 4.86 3.95 -10.64; W -6.21 1.76 -10.64; W -6.21 -2.62 -10.64"}, "run_times": ["relaxations with the learned potential PET-MAD, which propose the guest's sites, 3 runs (108 to 184 atoms): 121 to 553 s each on 16 vCPUs (AMD EPYC).", "r²SCAN relaxation, 4 runs (108 to 109 atoms): 95 to 590 s each on 8 vCPUs (AMD EPYC).", "r²SCAN single point, with a search for lower electronic states, in the DFT code, 8 runs (108 to 184 atoms): 354 to 1,943 s each on 16 vCPUs (AMD EPYC, AMD EPYC 9755, Intel Xeon, Intel Xeon 6975P-C).", "r²SCAN single point, with a search for lower electronic states, in the DFT code (108 atoms): 30 s on one H200.", "PBEsol stresses of the perfect crystal, for its lattice, in the DFT code (1 atoms): 4 s on 16 vCPUs (AMD EPYC).", "PBEsol single point, with a search for lower electronic states, in the DFT code, 2 runs (108 atoms): 319 to 541 s each on 8 vCPUs (AMD EPYC).", "RPBE stresses of the perfect crystal, for its lattice, in the DFT code (1 atoms): 5 s on 16 vCPUs (AMD EPYC).", "RPBE single point, with a search for lower electronic states, in the DFT code, 2 runs (108 atoms): 466 to 658 s each on 8 vCPUs (AMD EPYC).", "r²SCAN relaxation, 9 runs (184 atoms): 128 to 489 s each on 16 vCPUs (AMD EPYC, Intel Xeon, Intel Xeon 6975P-C).", "PBEsol single point, with a search for lower electronic states, in the DFT code, 5 runs (184 to 185 atoms): 27 to 42 s each on one H100.", "PBEsol single point, with a search for lower electronic states, in the DFT code (184 atoms): 606 s on 16 vCPUs (AMD EPYC).", "RPBE single point, with a search for lower electronic states, in the DFT code, 5 runs (184 to 185 atoms): 27 to 40 s each on one H100.", "RPBE single point, with a search for lower electronic states, in the DFT code (184 atoms): 711 s on 16 vCPUs (AMD EPYC).", "r²SCAN relaxation, 4 runs (184 to 185 atoms): 13 to 18 s each on one H100.", "r²SCAN single point, with a search for lower electronic states, in the DFT code (184 atoms): 1,166 s on 32 vCPUs (AMD EPYC).", "r²SCAN single point, with a search for lower electronic states, in the DFT code, 3 runs (184 to 185 atoms): 77 to 86 s each on one H100."]}